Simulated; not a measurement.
{"formula": "Na3Ag3HgCl8", "space_group": "R-3m", "property": "electric field gradients and quadrupole couplings", "method": {"name": "r²SCAN", "program": "dft", "known_error": "These runs use's own PAW data, which differ from the ground state's."}, "notes": ["The gradients are for atoms at rest. Vzz is the tensor's principal value of largest size. A coupling is the size of eQVzz/h, for the isotope's tabulated quadrupole moment Q (Stone, IAEA, INDC(NDS)-0833, 2021). A site's number counts its element's sites in the structure's order.", "Spin–orbit coupling is left out, which can move the gradients at and beside Hg. In our tests it moved some heavy elements' by next to nothing, and Bi's in Bi₂Se₃ by over half.", "We haven't compared a gradient at Hg with measurement, so the known error doesn't cover it.", "The remaining notes are on the crystal's structure and ground state.", "r²SCAN puts Cu's and Ag's filled d levels too high, so such a compound's gap is typically 1 to 2 eV too narrow, and can close."], "caution": "Some of these results are doubtful; see the notes after them.", "values": {"sites": {"Na": {"Vzz_1e21_V_per_m2": 0.123, "asymmetry": 0.87, "isotope": "23Na", "quadrupole_coupling_size_MHz": 0.31, "highest_NQR_line_MHz": 0.173}, "Ag": {"Vzz_1e21_V_per_m2": -0.57, "asymmetry": 0.39}, "Hg": {"Vzz_1e21_V_per_m2": -0.192, "asymmetry": 0.0, "Vzz_axis": "along c", "isotope": "201Hg", "quadrupole_coupling_size_MHz": 1.79, "highest_NQR_line_MHz": 0.896}, "Cl1": {"Vzz_1e21_V_per_m2": -0.44, "asymmetry": 0.0, "isotope": "35Cl", "quadrupole_coupling_size_MHz": 0.86, "highest_NQR_line_MHz": 0.43}, "Cl2": {"Vzz_1e21_V_per_m2": 3.67, "asymmetry": 0.16, "isotope": "35Cl", "quadrupole_coupling_size_MHz": 7.25, "highest_NQR_line_MHz": 3.64}}}, "structure": {"cell": {"a": 7.943, "c": 19.138}, "sites": [["Na", "9d", 0.5, 0, 0.5], ["Ag", "9e", 0.5, 0, 0], ["Hg", "3b", 0, 0, 0.5], ["Cl", "6c", 0, 0, 0.2498], ["Cl", "18h", 0.1595, 0.8405, 0.5816]], "relaxed_in": "r²SCAN", "starting_structure": "a calculated one from the Alexandria database"}, "ground_state": {"method": "r²SCAN", "program": "dft", "energy_above_hull_meV_per_atom": 11, "magnetic_order": "none"}, "notes_on_the_results": {"notes": ["Where the asymmetry is near 1, Vzz's sign and axis say little.", "The remaining notes are on the crystal's structure and ground state.", "The crystal's relaxation began in space group C2/m with 15 atoms in the primitive cell, and ended within 0.03 Å of the higher symmetry of space group R-3m."]}, "run_times": {"this_property": ["r²SCAN single point with electric field gradients (15 atoms, 5×5×5 k-mesh): 8 s on 4 vCPUs (AMD EPYC)."]}}